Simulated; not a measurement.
{"formula": "PbS", "space_group": "Fm-3m", "property": "the elastic constants, and the bulk, shear and Young's moduli, in a hybrid", "method": {"name": "small strains in a hybrid, starting from the crystal as relaxed in PBE0", "program": "dft", "run_in": "PBE0", "as_run": ["The DFT code strained the relaxed crystal in PBE0. Its stresses are corrected for a coarse k-mesh by runs of r²SCAN."], "in_general": "The crystal is strained slightly along each independent direction, in the hybrid that relaxed it and its own magnetic order. Each cell's atoms are relaxed on a coarse k-mesh, and r²SCAN's change of stress on a fine one corrects for that, except in a magnetic or correlated insulator, or where a strain nearly closes r²SCAN's gap. The moduli are Hill's means at 0 K. The DFT code relaxes the crystal and each strained cell's atoms, and gives the stresses. Our own scripts combine them and fit the constants."}, "notes": ["The DFT code strained the relaxed crystal in PBE0. Its stresses are corrected for a coarse k-mesh by runs of r²SCAN."], "structure": {"cell": {"a": 5.966}, "sites": [["Pb", "4a", 0, 0, 0], ["S", "4b", 0.5, 0.5, 0.5]], "relaxed_in": "PBE0", "starting_structure": "a measured one from the Crystallography Open Database"}, "values": {"bulk_modulus_in_GPa": 59, "shear_modulus_in_GPa": 33, "Young's_modulus_in_GPa": 84}, "notes_on_the_results": {"notes": ["Elastic constants in GPa (atoms relaxed under strains of about 1%): C₁₁ = 139, C₁₂ = 18.7, C₄₄ = 21.8.", "A polycrystal, by Hill's mean: bulk modulus 58.6 GPa, shear modulus 33.2 GPa, Young's modulus 83.7 GPa, Poisson's ratio 0.26.", "Held at the hybrid's lattice and not its own, and with its atoms relaxed, r²SCAN gives a bulk modulus of 59.0 GPa and a shear modulus of 32.5 GPa."]}, "run_times": {"this_calculation": ["r²SCAN relaxation in a fixed cell for the elastic constants, 3 runs (2 atoms, 1,024 k-points, 1 step): 3 to 6 s each on 4 vCPUs (AMD EPYC), summing to 14 s.", "PBE0 relaxation in a fixed cell for the elastic constants, 2 runs (2 atoms, 5×5×5 k-mesh, 1 step): 5 s each on 16 vCPUs (AMD EPYC).", "r²SCAN single point for the elastic constants, 4 runs (2 atoms): from 2 s (5×5×5 k-mesh) to 3 s (1,024 k-points) on 4 vCPUs (AMD EPYC), summing to 10 s.", "Together these used 4.3 vCPU-minutes."]}}